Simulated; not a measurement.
{"formula": "C26H40O2", "space_group": "P-1", "property": "Bader charges", "method": {"name": "r²SCAN+rVV10, with Bader's analysis of the density", "program": "our DFT code", "known_error": "In our tests on over 100 crystals, our DFT code's and VASP's mean charges of an element differed by 0.01 e in the median, and by about 0.3 e at most, in perchlorates, where our DFT code's match a calculation with all the electrons."}, "notes": ["Sites are numbered by element in the order of the structure's list, and are given only where an element's atoms differ by 0.05 e or more.", "A Bader charge is not an oxidation state: in a salt it's usually smaller, and in an alloy it also counts how the atoms share the space.", "Our own script averages the atoms' charges, and gives any maximum of the density on a bond between two like atoms of a non-metal or metalloid to those atoms.", "The remaining notes are on the crystal's structure and ground state.", "In a crystal of molecules, the gap in r²SCAN+rVV10 was typically 35 to 45% narrower than by G₀W₀ in our tests."], "structure": {"cell": {"a": 7.19, "b": 8.976, "c": 9.117, "alpha": 63.9, "beta": 90.42, "gamma": 89.3}, "sites": [["C", "2i", 0.0085, 0.2495, 0.4433], ["C", "2i", 0.0392, 0.7989, 0.0149], ["C", "2i", 0.0982, 0.2737, 0.8459], ["C", "2i", 0.1458, 0.3196, 0.3062], ["C", "2i", 0.257, 0.3627, 0.8836], ["C", "2i", 0.2815, 0.8879, 0.5005], ["C", "2i", 0.2904, 0.8869, 0.3497], ["C", "2i", 0.3053, 0.4037, 0.3496], ["C", "2i", 0.3942, 0.4391, 0.7449], ["C", "2i", 0.4189, 0.9649, 0.7075], ["C", "2i", 0.4247, 0.963, 0.5535], ["C", "2i", 0.4469, 0.4751, 0.2139], ["C", "2i", 0.441, 0.9611, 0.2468], ["H", "2i", 0.029, 0.1095, 0.0965], ["H", "2i", 0.0256, 0.361, 0.7341], ["H", "2i", 0.0463, 0.6523, 0.5273], ["H", "2i", 0.074, 0.1532, 0.5541], ["H", "2i", 0.0735, 0.4088, 0.1956], ["H", "2i", 0.098, 0.7022, 0.9859], ["H", "2i", 0.1546, 0.8598, 0.0442], ["H", "2i", 0.1559, 0.1752, 0.8183], ["H", "2i", 0.2001, 0.2201, 0.2792], ["H", "2i", 0.1823, 0.8303, 0.3092], ["H", "2i", 0.1999, 0.4602, 0.913], ["H", "2i", 0.2503, 0.5035, 0.3765], ["H", "2i", 0.304, 0.9074, 0.7876], ["H", "2i", 0.331, 0.2754, 0.9944], ["H", "2i", 0.3216, 0.5287, 0.6345], ["H", "2i", 0.3748, 0.3147, 0.4621], ["H", "2i", 0.377, 0.5635, 0.1011], ["H", "2i", 0.4505, 0.3426, 0.7139], ["H", "2i", 0.4449, 0.9588, 0.1288], ["H", "2i", 0.5029, 0.3754, 0.1874], ["O", "2i", 0.142, 0.8212, 0.6073]], "relaxed_in": "r²SCAN+rVV10", "starting_structure": "a measured one from the Crystallography Open Database"}, "values": {"mean_charges_e": {"C": 0.08, "H": 0.01, "O": -1.16}, "charges_of_unlike_sites_e": {"C1": 0.46, "C2": -0.02, "C3": 0.03, "C4": 0.03, "C5": 0.03, "C6": 0.53, "C7": -0.03, "C8": 0.03, "C9": 0.03, "C10": -0.04, "C11": 0.0, "C12": 0.03, "C13": -0.04, "H1": 0.01, "H2": -0.02, "H3": 0.01, "H4": 0.04, "H5": 0.0, "H6": 0.0, "H7": -0.01, "H8": -0.01, "H9": 0.02, "H10": 0.05, "H11": -0.02, "H12": -0.02, "H13": 0.07, "H14": -0.01, "H15": -0.02, "H16": 0.01, "H17": -0.02, "H18": -0.01, "H19": 0.03, "H20": 0.0}, "mean_basin_volumes_Å3": {"C": 8.9, "H": 6.7, "O": 13.8}}, "ground_state": {"method": "r²SCAN+rVV10", "program": "our DFT code", "energy_above_hull_meV_per_atom": 90, "magnetic_order": "none"}, "notes_on_the_results": {"notes": ["The remaining notes are on the crystal's structure and ground state.", "Its volume ends 5% smaller than in the measured structure from which it began. The calculation leaves out thermal and zero-point expansion."]}, "run_times": {"this_property": ["Our DFT code, r²SCAN+rVV10 single point with Bader charges (68 atoms, 80 k-points): 37 s on 16 vCPUs (AMD EPYC)."]}}